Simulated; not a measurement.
{"formula": "ZrReSi2", "space_group": "Pbam", "property": "electric field gradients and quadrupole couplings", "method": {"name": "r²SCAN", "program": "dft", "known_error": "In our tests on 74 crystals, 83 quadrupole couplings of various elements lay typically 10% from the measured ones, and within 25% four times in five, though small ones can be far off."}, "notes": ["The gradients are for atoms at rest. Vzz is the tensor's principal value of largest size. A coupling is the size of eQVzz/h, for the isotope's tabulated quadrupole moment Q (Stone, IAEA, INDC(NDS)-0833, 2021). A site's number counts its element's sites in the structure's order. The gradients are calculated with harder PAW data than usual, which can change the gradients at elements other than Re by about a tenth.", "Spin–orbit coupling is left out, which can move the gradients at and beside Re. In our tests it moved some heavy elements' by next to nothing, and Bi's in Bi₂Se₃ by over half."], "caution": "Some of these results are doubtful; see the notes after them.", "structure": {"cell": {"a": 9.229, "b": 10.091, "c": 8.077}, "sites": [["Zr", "4g", 0.1709, 0.1796, 0], ["Zr", "8i", 0.1747, 0.4514, 0.2471], ["Re", "4e", 0, 0, 0.2449], ["Re", "8i", 0.0847, 0.7408, 0.2505], ["Si", "4g", 0.0348, 0.6156, 0], ["Si", "4g", 0.129, 0.8976, 0], ["Si", "4h", 0.0356, 0.6149, 0.5], ["Si", "4h", 0.1215, 0.9054, 0.5], ["Si", "8i", 0.1667, 0.1805, 0.3541]], "relaxed_in": "r²SCAN", "starting_structure": "a calculated one from the Materials Project"}, "values": {"sites": {"Zr1": {"Vzz_1e21_V_per_m2": -2.15, "asymmetry": 0.76, "isotope": "91Zr", "quadrupole_coupling_size_MHz": 9.14, "highest_NQR_line_MHz": 2.51}, "Zr2": {"Vzz_1e21_V_per_m2": 7.57, "asymmetry": 0.07, "isotope": "91Zr", "quadrupole_coupling_size_MHz": 32.2, "highest_NQR_line_MHz": 9.66}, "Re1": {"Vzz_1e21_V_per_m2": -12.5, "asymmetry": 0.85, "Vzz_axis": "at 69° to its shortest bond (to Si)", "isotope": "187Re", "quadrupole_coupling_size_MHz": 586, "highest_NQR_line_MHz": 159}, "Re2": {"Vzz_1e21_V_per_m2": -7.7, "asymmetry": 0.36, "Vzz_axis": "at 66° to its shortest bond (to Si)", "isotope": "187Re", "quadrupole_coupling_size_MHz": 361, "highest_NQR_line_MHz": 106}, "Si1": {"Vzz_1e21_V_per_m2": -3.13, "asymmetry": 0.32}, "Si2": {"Vzz_1e21_V_per_m2": -2.74, "asymmetry": 0.49}, "Si3": {"Vzz_1e21_V_per_m2": -5.31, "asymmetry": 0.99}, "Si4": {"Vzz_1e21_V_per_m2": -4.47, "asymmetry": 0.53}, "Si5": {"Vzz_1e21_V_per_m2": 2.92, "asymmetry": 0.69}}}, "ground_state": {"method": "r²SCAN", "program": "dft", "energy_above_hull_meV_per_atom": 46, "magnetic_order": "none"}, "notes_on_the_results": {"notes": ["By Löwdin's projections, Re1's d orbitals hold 6.24 electrons, and dxy + dx²−y² − (dxz + dyz)/2 − dz² is +0.15, with z along the axis of Vzz; Re2's d orbitals hold 6.27 electrons, and dxy + dx²−y² − (dxz + dyz)/2 − dz² is +0.12, with z along the axis of Vzz. These counts move charge from anions to cations, so they compare only between sites with like neighbours, and to about 0.03 electron. A positive imbalance makes Vzz more positive, but uneven p orbitals, which aren't counted, often outweigh it.", "At Zr1, Zr2, Si1, Si2, Si3, Si4 and Si5, a coarser mesh of k-points may change the gradient by up to a quarter, or by 0.04 × 10²¹ V/m² where it is small.", "Where the asymmetry is near 1, Vzz's sign and axis say little."]}, "run_times": {"this_property": ["r²SCAN single point with electric field gradients, 2 runs (48 atoms, 800 eV cutoff): 2.4 min (72 k-points) and 3.4 min (150 k-points) on 16 vCPUs.", "r²SCAN single point (48 atoms, 120 k-points): 67 s on 16 vCPUs (AMD EPYC).", "Together these used 1.9 vCPU-hours."]}}